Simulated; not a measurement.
{"formula": "Tl3MgNi2F9", "space_group": "P-3m1", "property": "band gap", "method": {"name": "HSE06, without phonons or spin–orbit coupling, but for the values that name the coupling", "program": "dft", "known_error": "In our tests on 44 magnetic insulators of 3d metals, HSE06 missed the measured gap, mostly an edge of absorption, by 0.7 eV on average, and was usually too wide."}, "notes": ["Excitations within a partly filled d shell can absorb light far below this gap.", "That is with the moments along c, and is only an estimate, since a magnet's band edges may be other states in the two methods.", "The remaining notes are on the crystal's structure and ground state.", "r²SCAN+U can choose the wrong magnetic order, or give one to a crystal that really has none."], "structure": {"cell": {"a": 5.778, "c": 7.078}, "sites": [["Tl", "1a", 0, 0, 0], ["Tl", "2d", "1/3", "2/3", 0.3303], ["Mg", "1b", 0, 0, 0.5], ["Ni", "2d", "1/3", "2/3", 0.8311], ["F", "3e", 0.5, 0, 0], ["F", "6i", 0.1659, 0.8341, 0.6655]], "relaxed_in": "r²SCAN+U (U = 2.4 eV on Ni)", "starting_structure": "a calculated one from the Alexandria database"}, "values": {"band_gap_eV": 4.66, "gap_type": "indirect", "valence_top_at": "M", "conduction_bottom_at": "L", "least_direct_gap_eV": 4.85, "least_direct_gap_at": "L", "band_gap_with_spin_orbit_eV": 4.61, "sizes_of_the_largest_moments_within_atomic_spheres_μB": {"Ni": 1.77}}, "ground_state": {"method": "r²SCAN+U", "program": "dft", "energy_above_hull_meV_per_atom": 2, "band_gap_eV": 3.82, "band_gap_with_spin_orbit_eV": 3.77, "magnetic_order": "antiferromagnetic"}, "notes_on_the_results": {"notes": ["The gap with spin–orbit coupling is HSE06's, less the 0.05 eV that the coupling takes from the gap in r²SCAN+U on this structure."]}, "run_times": {"this_property": ["HSE06 single point with band energies (15 atoms, 36 k-points, bands at 3 k-points, spin-polarised): 71 s on 16 vCPUs (Intel Xeon)."]}}